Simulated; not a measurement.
{"formula": "K4NaPa3S8", "space_group": "R-3m", "property": "band gap", "method": {"name": "HSE06, without phonons or spin–orbit coupling", "program": "dft", "known_error": "In our tests HSE06 and r²SCAN disagreed on which magnets are half-metals, as on Co₂MnSi and Co₂FeSi, and we have no test of one spin's gap against measurement."}, "notes": ["HSE06 exaggerates a metal's splitting of the spins, and can make a half-metal of one that really has no such gap, or no moments.", "The calculation keeps the crystal's symmetry, so it could miss a gap that needs orbitals or charges to order, or atoms to pair.", "The remaining notes are on the crystal's structure and ground state.", "Few compounds of Pa have been made, so a missing competing phase is likelier than usual.", "A partly filled 5f shell has several states in r²SCAN, and a calculation can end in one that is up to 0.1 eV per atom above the lowest, with another gap and another ranking of the magnetic orders.", "r²SCAN puts the filled 5f levels of protactinium too high and the empty ones too low, which can close a gap, and then makes its magnetic order unreliable.", "r²SCAN+rVV10 can give a metal moments that are too large, or that the real one lacks, and can choose the wrong order."], "caution": "Some of these results are doubtful; see the notes after them.", "structure": {"cell": {"a": 8.145, "c": 21.912}, "sites": [["K", "3a", 0, 0, 0], ["K", "9e", 0.5, 0, 0], ["Na", "3b", 0, 0, 0.5], ["Pa", "9d", 0.5, 0, 0.5], ["S", "6c", 0, 0, 0.2356], ["S", "18h", 0.1593, 0.8407, 0.0976]], "relaxed_in": "r²SCAN+rVV10", "starting_structure": "a calculated one from the Alexandria database"}, "values": {"band_gap_eV": 0.0, "gap_of_one_spin_eV": 3.53}, "ground_state": {"method": "r²SCAN+rVV10", "program": "dft", "energy_above_hull_meV_per_atom": 35, "band_gap_eV": 0.0, "band_gap_with_spin_orbit_eV": 0.0, "magnetic_order": "ferromagnetic", "kind_of_order_is_decided_in_this_method": false}, "notes_on_the_results": {"notes": ["It is a half-metal in HSE06: the minority spin has a gap of 3.53 eV, with the Fermi level about 3.3 eV above the gap's lower edge.", "HSE06's state is the lower of two that were found with the d or f orbitals filled differently, by 12 meV per atom.", "In r²SCAN+rVV10 it is a half-metal too.", "The remaining notes are on the crystal's structure and ground state.", "The ground state's moments on protactinium are the spins alone, without the orbital moments that spin–orbit coupling brings. The real moments on protactinium, and their order, may be quite different, or they may vanish.", "The magnetic order is undecided, since the lowest states are too close to rank with confidence.", "Spin–orbit coupling takes the ground state's density of states at the Fermi level from 0.37 to 0.67 per eV per atom. So large a change may come from a sharp peak, and is then unreliable."]}, "run_times": {"this_property": ["HSE06 single point with band energies (16 atoms, 50 k-points, bands at 4 k-points, spin-polarised): 4.7 min on 16 vCPUs (AMD EPYC).", "HSE06 single point with band energies (16 atoms, 50 k-points, bands at 4 k-points, spin-polarised): 3.1 min on 32 vCPUs (Intel Xeon).", "PBEsol+U single point, 3 runs (16 atoms, 9 k-points, spin-polarised): 22 to 53 s each on 4 vCPUs (Intel Xeon), summing to 1.7 min.", "PBEsol+U search for the lowest filling of the orbitals (16 atoms, 9 k-points, spin-polarised, light settings): 2.4 min on 4 vCPUs (Intel Xeon).", "Together these used 3.2 vCPU-hours."]}}